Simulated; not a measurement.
{"formula": "Au2Al", "space_group": "I4/mmm", "property": "relaxed structure and formation energy", "method": {"name": "r²SCAN", "program": "our DFT code", "known_error": "On alloys and other crystals with few anions or none in our tests, it missed measured formation enthalpies by 0.05 eV per atom and volumes by 1.5% on average."}, "notes": ["A learned potential took the relaxation's first steps, and DFT finished it. No distortion of lower symmetry was looked for, except any that an order of spins or orbitals brings, so the crystal may be unstable against one.", "The values with spin–orbit coupling rest on a further run, with no atom moved. All the others leave it out. In our tests on six compounds, our DFT code and VASP differed by 0.01 eV per atom on average in the coupling's effect on the formation energy.", "The hull is built from a list of measured and predicted phases of these elements, in the same method. Most of those were relaxed by a learned potential and then loosely by DFT, which in a few left the potential's cell as it was.", "In our tests the cohesive energies of 22 transition metals missed by 0.4 eV per atom on average, and a compound carries its elements' errors in proportion.", "The states at the Fermi level are averaged over about 0.1 eV.", "The formation energy is relative to fcc Au and fcc Al.", "A real form can lie above another if it is made at high pressure or temperature. DFT can also misrank two forms, as r²SCAN puts rutile above anatase, and hcp Co above bcc."], "structure": {"cell": {"a": 3.336, "c": 8.829}, "sites": [["Au", "4e", 0, 0, 0.3441], ["Al", "2a", 0, 0, 0]], "relaxed_in": "r²SCAN", "before_relaxation": {"source": "a calculated one from the Materials Project", "space_group": "I4/mmm", "cell": {"a": 3.343, "c": 8.798}, "sites": [["Au", "4e", 0, 0, 0.3437], ["Al", "2a", 0, 0, 0]]}}, "values": {"formation_energy_eV_per_atom": -0.306, "energy_above_hull_meV_per_atom": 14, "cohesive_energy_eV_per_atom": 3.79, "band_gap_eV": 0.0, "states_at_fermi_level_per_eV_per_atom": 0.22, "unenhanced_sommerfeld_coefficient_mJ_per_K2_per_mol_of_atoms": 0.52, "density_g_per_cm3": 14.23, "volume_Å3_per_atom": 16.38, "magnetic_order": "none", "formation_energy_with_spin_orbit_eV_per_atom": -0.326, "band_gap_with_spin_orbit_eV": 0.0, "states_at_fermi_level_with_spin_orbit_per_eV_per_atom": 0.23, "dimensions_of_bonding": 3, "is_polar": false, "nearest_neighbours_Å": {"Au–Al": 2.73}, "neighbours": {"Au": "5 Al (4 at 2.73 and 1 at 3.04 Å) and 5 Au (1 at 2.75 and 4 at 2.89 Å)", "Al": "10 Au (8 at 2.73 and 2 at 3.04 Å)"}, "shortest_distances_of_other_pairs_Å": {"Al–Al": 3.34}, "lowest_mixture_of_other_formulas": [{"formula": "Au8Al3", "space_group": "R-3c", "share_of_atoms": 0.524, "formation_energy_eV_per_atom": -0.274, "structure_is_from": "the Materials Project"}, {"formula": "Au3Al2", "space_group": "Pnma", "share_of_atoms": 0.476, "formation_energy_eV_per_atom": -0.358, "structure_is_by_analogy": true}], "energy_above_that_mixture_meV_per_atom": 8}, "measured": ["Measured on Au2Al (phase not stated): band gap 0 eV (metallic, no gap).", "Measured on AlAu2 (γ): formation enthalpy -104.7 kJ/mol.", "Measured on AlAu2 (γ): formation enthalpy -104.7 kJ/mol, or -0.3617 eV/atom.", "Measured on Au2Al (phase not stated): formation enthalpy -25 kcal/mol (298 K)."], "notes_on_the_results": {"notes": ["The crystal lies 14 meV per atom above another structure of this formula, one built by analogy in space group Cmc2_1. That structure has a formation energy of −0.320 eV per atom and 16.8 Å³ per atom, and is listed with 12 atoms in its primitive cell. On its own mesh of k-points, that structure's gap is zero in r²SCAN.", "The relaxed crystal is itself among the listed phases, one from the Materials Project, and the Materials Project or the COD lists a sample in its space group.", "No lower state came from starting with parallel spins."]}, "run_times": {"relaxation_and_ground_state": ["Our DFT code, r²SCAN single point, 4 runs (3 atoms): from 3 s (800 k-points, light settings) to 9 s (800 k-points, spin-polarised, light settings) on 4 vCPUs, summing to 23 s.", "Our DFT code, r²SCAN relaxation (3 atoms, 864 k-points, 6 steps): 8 s on 4 vCPUs (AMD EPYC).", "Our DFT code, r²SCAN relaxation (3 atoms, 4,608 k-points, 9 steps): 20 s on 16 vCPUs (AMD EPYC).", "Our DFT code, r²SCAN single point with band energies (3 atoms, 864 k-points, bands at 348 k-points): 5 s on 4 vCPUs (AMD EPYC).", "Our DFT code, r²SCAN single point with density of states (3 atoms, 3,087 k-points): 9 s on 4 vCPUs (Intel Xeon Platinum 8488C).", "Our DFT code, r²SCAN+SOC single point with density of states (3 atoms, 3,087 k-points): 44 s on 4 vCPUs (Intel Xeon 6975P-C).", "Together these used 11 vCPU-minutes."]}}